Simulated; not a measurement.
{"formula": "Y2CS", "space_group": "P6_3/mmc", "property": "refractive index and optical absorption", "method": {"name": "r²SCAN by independent particles, moved to HSE06's gap, without excitons, local fields, phonons or spin–orbit coupling", "program": "dft", "known_error": "In our tests on 54 crystals with direct gaps over 1.2 eV, it missed the refractive index measured below the gap by 3% on average, while Abbe numbers were about a quarter too high, and absorption near the edge was often only half the measured."}, "caution": "The crystal's structure or ground state is in some doubt; see the notes after the results.", "values": {"refractive_index_at_long_wavelengths": 3.27, "electronic_permittivity": 10.7, "refractive_index_at_589_nm": 3.15, "refractive_index_at_589_nm_by_polarisation": {"across c": 3.05, "along c": 3.44}, "birefringence_at_long_wavelengths": 0.384, "birefringence_at_589_nm": 0.39, "abbe_number": null, "onset_of_direct_absorption_at_1_per_μm_eV": 0.98, "onset_above_band_gap_eV": 0.31, "onset_of_direct_absorption_at_10_per_μm_eV": 1.21, "direct_absorption_at_589_nm_per_μm": 19, "efficiency_of_an_ideal_solar_cell_0.5_μm_thick_by_direct_absorption_percent": 17.8}, "structure": {"cell": {"a": 3.711, "c": 12.898}, "sites": [["Y", "4f", "1/3", "2/3", 0.6039], ["C", "2a", 0, 0, 0], ["S", "2c", "1/3", "2/3", 0.25]], "relaxed_in": "r²SCAN", "starting_structure": "a calculated one from the Open Quantum Materials Database"}, "ground_state": {"method": "r²SCAN", "program": "dft", "energy_above_hull_meV_per_atom": 28, "magnetic_order": "none"}, "notes_on_the_results": {"notes": ["Every transition is moved up by 0.40 eV, which makes the least direct gap 0.98 eV, as in HSE06. The band gap in HSE06 is 0.67 eV, and without phonons nothing is absorbed between the two.", "The transition across r²SCAN's least direct gap, at M, is allowed: its Kane energy 2|p|²/m is 1.40 eV, as a mean over polarisations (2.1 across c and 0.00 along c).", "Some polarisation reaches 1 per μm at 0.98 eV, and at 1.40 eV all of them do, a spread of 0.42 eV. By axis, it is first reached at 0.98 eV across c and 1.40 eV along c.", "Up to 8 eV, the mean ε₂, smoothed by 0.1 eV, has peaks of 9.8 at 3.1 eV, 7.8 at 5.2 eV and 8.9 at 6.8 eV.", "Light of 589 nm lies above the direct gap, so the index there is the real part of a complex one, which we haven't tested and which can change fast with the wavelength. The mean index doesn't rise from 656 nm to 486, where it is 3.18 and 3.16, so it has no Abbe number.", "Sunlight (AM1.5G) offers 61.1 mA/cm² above the band gap of 0.67 eV, of which a film 500 nm thick on a mirror, with no reflection at its front, absorbs 49.3 by direct transitions. With only the radiative loss of a perfect absorber with that gap, a film's efficiency would be 17.8%.", "The onsets share the error of HSE06's gap. In our tests on 27 semiconductors to which it gave under 1 eV, HSE06 missed the measured gap by 0.2 eV on average.", "The remaining notes are on the crystal's structure and ground state.", "The crystal lies 28 meV per atom above another structure of this formula, one from Alexandria in space group R-3m.", "In r²SCAN, a gap as narrow as this crystal's is often half the real one, or less."]}, "run_times": {"this_property": ["HSE06 single point with band energies (8 atoms, 192 k-points, bands at 3 k-points): 24 s on 16 vCPUs (AMD EPYC).", "r²SCAN single point with independent-particle optics (8 atoms, 300 k-points, 83 bands, k·p interpolation between the k-points): 31 s on 4 vCPUs (AMD EPYC).", "r²SCAN single point with independent-particle optics (8 atoms, 300 k-points, 1 k-point for the optics, 32 empty bands): 8 s on 4 vCPUs (AMD EPYC).", "Together these used 9.0 vCPU-minutes."]}}